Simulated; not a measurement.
{"formula": "YCuSnS3", "space_group": "P2_1/m", "property": "Seebeck coefficient against doping and temperature", "of": {"carriers": "electrons"}, "method": {"name": "Boltzmann equation at a constant relaxation time, on r²SCAN's bands with spin–orbit coupling", "program": "The DFT code and BoltzTraP2 26.3.1", "known_error": "In our only tests with gaps over 1 eV in r²SCAN, on three oxides and TiCoSb, whose gaps reach 2.2 eV, it fell short of all 14 measured coefficients, typically by a third. Our checks add no k-points between the lines that a note describes, so a value can occasionally be off by several times what they show, above all where many bands cross near an edge, as in a supercell."}, "notes": ["Each mass is that of one parabolic band with as many electrons and the same conductivity or Seebeck coefficient.", "The values without an axis are for grains of all orientations side by side. In so low a symmetry the axes are the conductivity's principal ones, which are found anew at each doping and temperature.", "While one sign of carrier conducts, the coefficient depends on how the relaxation time changes with energy, and not on its length. The second set of values has scattering in proportion to the density of states, which in doped crystals missed measurements by more, nearly always falling short, and sometimes had the wrong sign.", "The highest power factor is sought among the dopings of 10¹⁷ to 10²¹ per cm³ that give the coefficient the carriers' own sign, and leave the Fermi level within 0.5 eV of the gap.", "Doping only moves the Fermi level in the static crystal's bands, which is crude at 10²¹ per cm³. Phonon drag and polarons are left out, and whether the crystal can be so doped or so heated isn't calculated.", "The remaining notes are on the crystal's structure and ground state.", "r²SCAN puts Cu's and Ag's filled d levels too high, so such a compound's gap is typically 0.6 to 1.1 eV too narrow, and can close."], "structure": {"cell": {"a": 4.006, "b": 10.279, "c": 6.708, "beta": 106.36}, "sites": [["Y", "2a", 0, 0, 0], ["Cu", "2e", 0.4539, 0.25, 0.9482], ["Sn", "2e", 0.5911, 0.25, 0.5095], ["S", "2e", 0.0671, 0.25, 0.153], ["S", "4f", 0.3735, 0.0692, 0.7312]], "relaxed_in": "r²SCAN", "starting_structure": "a calculated one from the Alexandria database"}, "values": {"net_doping_per_cm3": [1e+18, 1e+19, 1e+20, 1e+21], "seebeck_coefficient_microvolt_per_K": {"300 K": [-526, -331, -160, -45], "600 K": [-634, -437, -246, -86], "900 K": [-689, -491, -296, -119]}, "seebeck_coefficient_with_scattering_by_density_of_states_microvolt_per_K": {"300 K": [-463, -268, -98, -24], "600 K": [-562, -365, -181, -46], "900 K": [-621, -423, -232, -68]}, "seebeck_coefficient_by_axis_microvolt_per_K": {"best conducting": {"300 K": [-512, -317, -148, -45], "600 K": [-624, -427, -240, -84], "900 K": [-684, -487, -292, -114]}, "second": {"300 K": [-560, -364, -184, -43], "600 K": [-649, -451, -253, -83], "900 K": [-690, -492, -295, -118]}, "third": {"300 K": [-531, -336, -168, -50], "600 K": [-644, -447, -256, -97], "900 K": [-704, -506, -311, -138]}}, "conductivity_over_relaxation_time_1e18_per_ohm_m_s": {"300 K": [0.033, 0.34, 3.4, 33], "600 K": [0.034, 0.34, 3.4, 31], "900 K": [0.032, 0.32, 3.2, 29]}, "conductivity_over_relaxation_time_by_axis_1e18_per_ohm_m_s": {"best conducting": {"300 K": [0.064, 0.63, 6.1, 56], "600 K": [0.057, 0.57, 5.6, 52], "900 K": [0.053, 0.53, 5.2, 47]}, "second": {"300 K": [0.024, 0.24, 2.8, 28], "600 K": [0.03, 0.3, 3.1, 27], "900 K": [0.03, 0.3, 2.9, 25]}, "third": {"300 K": [0.013, 0.13, 1.3, 15], "600 K": [0.014, 0.14, 1.4, 14], "900 K": [0.014, 0.14, 1.4, 14]}}, "undoped_seebeck_coefficient_microvolt_per_K": {"900 K": -344}, "undoped_seebeck_coefficient_with_scattering_by_density_of_states_microvolt_per_K": {"900 K": -430}, "undoped_seebeck_coefficient_by_axis_microvolt_per_K": {"best conducting": {"900 K": -376}, "second": {"900 K": -250}, "third": {"900 K": -446}}, "undoped_conductivity_over_relaxation_time_1e18_per_ohm_m_s": {"900 K": 0.00075}, "undoped_conductivity_over_relaxation_time_by_axis_1e18_per_ohm_m_s": {"best conducting": {"900 K": 0.0012}, "second": {"900 K": 0.00074}, "third": {"900 K": 0.0003}}, "undoped_carriers_of_each_sign_per_cm3": {"900 K": 1.6e+16}, "fermi_level_above_the_conduction_band_bottom_eV": {"300 K": [-0.09, -0.03, 0.06, 0.24], "600 K": [-0.24, -0.12, 0.01, 0.23], "900 K": [-0.42, -0.24, -0.05, 0.21]}, "conductivity_mass_in_electron_masses": {"300 K": [0.84, 0.84, 0.83, 0.86], "600 K": [0.84, 0.84, 0.84, 0.91], "900 K": [0.88, 0.88, 0.88, 0.98]}, "seebeck_mass_in_electron_masses": {"300 K": [1.3, 1.3, 1.4, 1.5], "600 K": [1.5, 1.5, 1.5, 1.5], "900 K": [1.5, 1.5, 1.5, 1.5]}, "highest_power_factor_over_relaxation_time_1e10_W_per_m_K2_s": {"300 K": 10, "600 K": 28, "900 K": 43}, "doping_at_that_power_factor_per_cm3": {"300 K": 3e+20, "600 K": 4e+20, "900 K": 6e+20}, "seebeck_coefficient_at_that_power_factor_microvolt_per_K": {"300 K": -105, "600 K": -142, "900 K": -157}, "gap_of_these_bands_eV": 1.5}, "ground_state": {"method": "r²SCAN", "program": "dft", "energy_above_hull_meV_per_atom": 27, "magnetic_order": "none"}, "notes_on_the_results": {"notes": ["The bands have a gap of 1.50 eV, against a gap of 1.52 eV without spin–orbit coupling.", "Within 0.3 eV of their bottom, the conduction bands have minima at the zone-boundary point k = (0, 0, 0.5) (one valley) and at the zone-boundary point k = (0.5, 0, 0) (one valley, 0.08 eV higher). Here k is in the reciprocal axes of the conventional cell. Valleys with a barrier of under 15 meV between them count as one. Where two bands cross, the interpolation can make the crossing look like a valley.", "The sums count the calculated bands' states within 1.2 eV of the band edges, with BoltzTraP2's limit on the Fermi function's argument (fd._FD_XMAX) set to 60. For the second set, our script finds the mean squared velocity at each energy in bins of 0.005 meV, on up to eight randomly shifted k-meshes.", "BoltzTraP2 interpolated the bands from 751 k-points that symmetry leaves distinct, and misses further points near the edges by about 2 meV. The crystal's lattice planes lie up to 10.3 Å apart, so each k-point near a band edge was put on a line of 12 across the zone, at right angles to those planes. As a check, the sums were repeated with lines of half as many, and with a Fourier series that is smoother from one line to the next, each time with other random shifts. That changes the given tables of Seebeck coefficients and conductivities by 4% or less, with a coefficient's size taken as at least 86 μV/K and at most 500.", "The undoped values hang on the gap, and the coefficient above all on the assumption that electrons and holes have the same relaxation time. At 900 K they hold only for a perfect crystal, since a real one's defects can outnumber so few carriers. At 300 and 600 K so few carriers cross the gap that they aren't given."]}, "run_times": {"this_property": ["r²SCAN+SOC single point with band energies, 3 runs (12 atoms, 40 k-points): from 19 s (bands at 56 k-points) to 59 s (bands at 103 k-points) on 16 vCPUs (Intel Xeon), summing to 2.2 min.", "r²SCAN+SOC single point with band energies, 2 runs (12 atoms, 40 k-points): 67 s (bands at 222 k-points) and 94 s (bands at 221 k-points) on 16 vCPUs (Intel Xeon).", "BoltzTraP2, band interpolation and Boltzmann transport, 3 runs (12 atoms, 12 bands): from 20 s to 31 s (both of those: 751 irreducible k-points) on 4 vCPUs (AMD EPYC), summing to 72 s.", "BoltzTraP2, band interpolation and search for valleys (12 atoms, 12 bands, 314 irreducible k-points): 3 s on 4 vCPUs (Intel Xeon).", "Together these used 83 vCPU-minutes."]}}